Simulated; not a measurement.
{"material": "amorphous SiO₂/largely crystalline HfO₂ with an oxide layer of 75% Al and 25% Ce", "family": "dipole layers between amorphous silica and largely crystalline hafnia", "design": {"dopant": "Al", "codopant": "Ce", "share": 25}, "added_cations_1e14_per_cm2": {"Al": 5.44, "Ce": 1.81}, "method": "Learned potentials made this structure. NEP89 quenched the two films, and PET-MAD relaxed them, and then, with every mass set to 25 u, melted the middle of the stack at 5000 K, held it at 3200 K for 4.5 ps, cooled it to 1400 K in 9 ps and then to 100 K, and relaxed it. r²SCAN at 500 eV (PAW, Γ point, dipole correction) then relaxed it for up to 12 steps, towards 0.12 eV/Å. Atoms tagged 0 stayed where the potentials put them, and those tagged 2 moved as one body. The undoped stacks' and crystalline oxides' values were calculated beforehand in the DFT code, with the same PAW files. A threshold shift is the vacuum step of a blank, which is the same stack with a layer of HfO₂, less this stack's.", "check_against_measurements": "This method missed its check: for six elements, differences between mean shifts were 0.32 V off, where 0.25 was allowed and predicting no change gives 0.44. That supports a large change's direction, and not its size. The other quantities are unchecked. Measured with Al alone, in other stacks: +40 mV for each 10¹⁴/cm² (Suarez-Segovia et al., IEEE Electron Device Letters), and +0.12 V for 0.56 nm of its oxide (Zheng et al., IEEE Transactions on Electron Devices, 2022). No measured shift was compared for Ce.", "limits": "There is no silicon channel, gate metal or fixed charge, and the layer was put at the interface by hand. The potentials have no explicit long-range electrostatics. PET-MAD's energies favour large dipoles more than r²SCAN's do, so it probably exaggerates differences between layers. The slab's free faces can set its gap. The melt's height is fixed by an assumed volume for each oxide, which the added thickness mostly repeats.", "note": "This is one small glass. Its step scatters from glass to glass by 0.6 to 1.2 V, depending on the layer, so only the mean of many is a prediction. A state's shares are as the DFT code divides it among the atoms, and another division would give other shares.", "zero_of_the_shifts": "The blank only adds HfO₂ to HfO₂, which should shift nothing, yet its vacuum step lies 0.26 ± 0.05 V from that of the stack with no layer, for an unknown cause. So the zero of these shifts is unsure by about that much, and those from the blank were mostly more negative than the measured ones. This layer's mean shift is negative from the blank and positive from the stack with no layer, so the calculation doesn't show which way it moves a threshold.", "threshold_shift_of_all_cells_V": {"mean": -0.021, "standard_error": 0.073, "cells": 122, "mean_from_the_stack_with_no_layer": 0.248}, "r2SCAN": {"vacuum_step_hafnia_less_silica_eV": -0.291, "slab_gap_eV": 1.612, "highest_filled_state_shares": {"O": 0.95, "Si": 0.0, "Hf": 0.05, "Al": 0.0, "Ce": 0.0}, "lowest_empty_state_shares": {"O": 0.03, "Si": 0.0, "Hf": 0.0, "Al": 0.0, "Ce": 0.97}, "threshold_shift_V": -0.811, "largest_force_left_eV_per_angstrom": 0.098, "dopants": {"Al": {"effective_coordination_number": 4.1, "oxygen_bond_angstrom": 1.785, "share_of_its_oxygens_on_Si": 0.24, "share_of_its_oxygens_on_Hf": 0.76}, "Ce": {"effective_coordination_number": 3.95, "oxygen_bond_angstrom": 2.15, "share_of_its_oxygens_on_Si": 0.11, "share_of_its_oxygens_on_Hf": 0.89}}, "Si_O_Si_bridges": 43, "oxygens_on_one_Si": 10, "O_O_bonds": 0}, "structure_from_the_learned_potentials": {"cell_angstrom": [10.5, 10.5, 29.0], "elements": "O Si O Si O O Si Si O Si O Si O O O O Si O O O O Si Si O O O Si O O O O O Si O O O O Si O O O O Si O O Si Si Si O O O Si O O Si O O O O O O Si Si O O O O O Si Si Si Si O O O O O Hf O Hf O Hf O O O O Hf O O O Hf O O O Hf Hf O O O O O Hf O O O Hf O O O O O Hf Hf Hf Hf Hf Hf O O Hf O O O O Hf Hf O Hf O O Hf O Hf O O O O Hf Hf Hf O O O O O Al O O O O O O Al O O Ce O Ce O Al Al O Al O Al", "tags": "110001111000001110101000011001101010100010010100000011001001111111111100121211121111221212211211111221221222122112122122212212122222111122121211111111111111111111111", "positions_angstrom": [[2.934, 0.535, 12.721], [6.798, 2.163, 11.317], [5.775, 4.204, 5.656], [0.482, 7.724, 6.299], [7.397, 4.171, 7.666], [2.607, 3.684, 10.086], [5.584, 10.027, 11.144], [3.794, 7.037, 11.697], [6.348, 3.078, 12.538], [7.151, 4.893, 6.219], [1.87, 5.605, 8.534], [2.647, 4.184, 8.545], [4.549, 8.046, 6.557], [10.038, 4.964, 7.531], [6.911, 2.597, 9.765], [7.332, 5.394, 10.134], [5.811, 5.854, 9.94], [0.224, 9.252, 5.755], [8.015, 7.794, 9.992], [6.677, 8.81, 7.67], [5.404, 1.168, 11.425], [1.114, 0.074, 6.207], [10.056, 5.0, 5.899], [2.691, 8.866, 8.46], [0.391, 0.531, 7.576], [0.278, 5.012, 13.626], [9.456, 4.532, 12.789], [0.072, 7.45, 7.875], [1.223, 1.496, 5.426], [10.024, 5.997, 9.952], [0.293, 1.021, 12.26], [8.544, 4.627, 5.395], [2.77, 9.027, 10.033], [0.797, 4.043, 5.419], [3.62, 3.17, 12.444], [3.434, 2.932, 5.71], [6.746, 10.039, 10.019], [5.918, 7.465, 7.188], [4.088, 4.281, 7.809], [10.306, 6.548, 5.417], [5.278, 6.954, 11.035], [8.363, 1.619, 7.761], [0.286, 5.98, 8.555], [9.836, 3.416, 11.63], [2.669, 10.062, 6.261], [0.332, 5.461, 15.206], [9.507, 0.617, 8.383], [7.537, 9.067, 9.016], [5.611, 6.534, 8.48], [2.092, 7.518, 6.247], [8.942, 9.605, 8.488], [4.738, 3.371, 6.613], [8.164, 1.396, 11.729], [9.889, 1.334, 9.805], [7.131, 2.637, 8.15], [1.788, 3.089, 7.673], [3.22, 6.457, 14.978], [5.706, 2.26, 7.383], [6.842, 6.506, 6.251], [0.572, 7.099, 15.212], [4.248, 9.554, 10.413], [9.708, 1.799, 11.347], [3.627, 4.188, 11.223], [4.94, 4.54, 10.338], [3.298, 5.537, 12.105], [2.666, 7.538, 10.67], [5.904, 9.508, 12.598], [1.646, 9.971, 10.669], [1.516, 10.443, 12.246], [8.564, 6.351, 10.57], [1.808, 2.898, 6.035], [3.081, 8.616, 6.895], [0.244, 4.422, 18.474], [2.017, 9.031, 23.601], [8.935, 5.574, 20.016], [5.517, 9.029, 23.597], [5.734, 7.893, 19.958], [0.235, 6.427, 19.432], [6.711, 7.87, 17.754], [3.768, 2.632, 23.163], [7.95, 3.029, 19.061], [3.563, 1.387, 19.431], [7.041, 0.015, 17.883], [1.38, 6.637, 17.711], [3.77, 4.101, 21.772], [7.269, 4.1, 21.781], [5.505, 4.078, 18.037], [2.026, 6.588, 23.546], [9.019, 0.21, 19.962], [0.267, 4.104, 21.784], [7.267, 2.627, 23.168], [10.286, 10.319, 17.634], [5.465, 0.057, 19.893], [9.017, 6.587, 23.552], [4.0, 6.893, 19.457], [9.03, 3.917, 17.655], [4.134, 9.225, 15.181], [1.904, 9.13, 16.32], [2.185, 5.71, 19.914], [2.021, 3.78, 23.593], [7.271, 1.375, 21.582], [0.152, 8.336, 17.137], [3.776, 6.63, 21.587], [0.26, 1.378, 21.586], [8.985, 8.889, 15.962], [5.52, 5.219, 22.069], [0.265, 9.35, 21.787], [7.27, 6.628, 21.59], [9.214, 2.244, 16.712], [3.766, 9.349, 21.78], [9.015, 3.779, 23.601], [2.259, 8.172, 14.561], [2.186, 4.617, 17.834], [3.769, 7.881, 23.174], [6.925, 2.859, 14.523], [0.267, 7.883, 23.181], [9.017, 5.22, 22.077], [4.111, 8.659, 18.206], [5.518, 1.336, 23.533], [7.267, 7.88, 23.177], [3.766, 1.375, 21.581], [5.361, 2.494, 19.229], [7.269, 9.347, 21.783], [5.519, 6.585, 23.547], [8.514, 0.357, 16.5], [0.266, 2.632, 23.171], [6.259, 2.683, 16.624], [5.518, 10.463, 22.064], [0.269, 6.63, 21.595], [9.015, 9.031, 23.605], [2.016, 10.467, 22.07], [5.515, 3.778, 23.594], [7.283, 6.585, 19.353], [1.901, 0.224, 19.85], [3.835, 3.47, 16.705], [7.572, 1.005, 14.889], [2.015, 1.34, 23.538], [9.016, 10.467, 22.071], [7.231, 1.309, 19.51], [2.02, 5.22, 22.071], [4.048, 5.611, 17.921], [9.013, 1.337, 23.544], [1.51, 4.53, 15.86], [5.599, 5.378, 19.84], [2.655, 3.006, 18.989], [5.828, 9.19, 18.687], [8.817, 5.917, 12.127], [9.165, 7.08, 18.036], [6.442, 7.598, 14.636], [4.774, 1.899, 14.523], [8.492, 3.849, 13.872], [3.919, 0.713, 17.322], [4.251, 1.609, 12.865], [0.454, 8.463, 19.246], [3.838, 7.942, 13.012], [7.746, 7.01, 16.048], [5.725, 4.615, 14.854], [3.736, 4.572, 14.599], [9.41, 5.232, 15.977], [4.666, 1.938, 16.287], [0.186, 10.238, 19.389], [1.221, 9.174, 13.194], [3.532, 9.555, 16.815], [7.21, 5.199, 17.698], [5.249, 8.619, 13.942]]}, "structure_after_r2SCAN": {"cell_angstrom": [10.5, 10.5, 29.0], "elements": "O Si O Si O O Si Si O Si O Si O O O O Si O O O O Si Si O O O Si O O O O O Si O O O O Si O O O O Si O O Si Si Si O O O Si O O Si O O O O O O Si Si O O O O O Si Si Si Si O O O O O Hf O Hf O Hf O O O O Hf O O O Hf O O O Hf Hf O O O O O Hf O O O Hf O O O O O Hf Hf Hf Hf Hf Hf O O Hf O O O O Hf Hf O Hf O O Hf O Hf O O O O Hf Hf Hf O O O O O Al O O O O O O Al O O Ce O Ce O Al Al O Al O Al", "tags": "110001111000001110101000011001101010100010010100000011001001111111111100121211121111221212211211111221221222122112122122212212122222111122121211111111111111111111111", "positions_angstrom": [[2.967, 0.628, 12.688], [6.832, 2.233, 11.317], [5.775, 4.204, 5.656], [0.482, 7.724, 6.299], [7.397, 4.171, 7.666], [2.614, 3.7, 10.09], [5.604, 10.11, 11.102], [3.803, 7.104, 11.676], [6.394, 3.177, 12.513], [7.151, 4.893, 6.219], [1.87, 5.605, 8.534], [2.647, 4.184, 8.545], [4.549, 8.046, 6.557], [10.038, 4.964, 7.531], [6.923, 2.634, 9.756], [7.339, 5.416, 10.151], [5.82, 5.885, 9.949], [0.224, 9.252, 5.755], [8.005, 7.813, 10.004], [6.677, 8.81, 7.67], [5.436, 1.245, 11.415], [1.114, 0.074, 6.207], [10.056, 5.0, 5.899], [2.691, 8.866, 8.46], [0.391, 0.531, 7.576], [0.346, 5.093, 13.571], [9.515, 4.594, 12.761], [0.072, 7.45, 7.875], [1.223, 1.496, 5.426], [10.016, 6.006, 9.944], [0.331, 1.117, 12.243], [8.544, 4.627, 5.395], [2.787, 9.104, 10.022], [0.797, 4.043, 5.419], [3.66, 3.246, 12.448], [3.434, 2.932, 5.71], [6.763, 10.09, 9.979], [5.918, 7.465, 7.188], [4.088, 4.281, 7.809], [10.306, 6.548, 5.417], [5.286, 7.006, 11.015], [8.363, 1.619, 7.761], [0.286, 5.98, 8.555], [9.861, 3.489, 11.577], [2.669, 10.062, 6.261], [0.398, 5.583, 15.146], [9.507, 0.617, 8.383], [7.537, 9.067, 9.016], [5.611, 6.534, 8.48], [2.092, 7.518, 6.247], [8.942, 9.605, 8.488], [4.738, 3.371, 6.613], [8.195, 1.46, 11.721], [9.897, 1.356, 9.791], [7.131, 2.637, 8.15], [1.788, 3.089, 7.673], [3.27, 6.573, 14.892], [5.706, 2.26, 7.383], [6.842, 6.506, 6.251], [0.624, 7.218, 15.13], [4.268, 9.645, 10.367], [9.732, 1.864, 11.323], [3.627, 4.245, 11.218], [4.939, 4.58, 10.33], [3.294, 5.608, 12.071], [2.668, 7.625, 10.673], [5.95, 9.576, 12.542], [1.676, 10.077, 10.631], [1.548, 10.535, 12.212], [8.57, 6.378, 10.578], [1.808, 2.898, 6.035], [3.081, 8.616, 6.895], [0.316, 4.574, 18.416], [2.093, 9.215, 23.523], [9.006, 5.727, 19.931], [5.593, 9.213, 23.519], [5.821, 8.062, 19.881], [0.306, 6.588, 19.364], [6.796, 8.038, 17.669], [3.844, 2.816, 23.085], [7.97, 3.226, 19.008], [3.632, 1.541, 19.369], [7.124, 0.17, 17.811], [1.435, 6.799, 17.637], [3.846, 4.285, 21.694], [7.345, 4.284, 21.703], [5.584, 4.234, 17.976], [2.102, 6.772, 23.467], [9.091, 0.386, 19.874], [0.343, 4.288, 21.706], [7.343, 2.811, 23.09], [10.375, 10.489, 17.555], [5.539, 0.22, 19.81], [9.093, 6.771, 23.474], [4.088, 7.04, 19.385], [9.088, 4.091, 17.623], [4.198, 9.342, 15.125], [1.968, 9.27, 16.25], [2.264, 5.875, 19.825], [2.097, 3.964, 23.515], [7.347, 1.559, 21.503], [0.214, 8.493, 17.075], [3.852, 6.814, 21.509], [0.336, 1.562, 21.508], [9.046, 9.029, 15.9], [5.596, 5.403, 21.991], [0.341, 9.534, 21.709], [7.346, 6.812, 21.512], [9.238, 2.415, 16.669], [3.842, 9.533, 21.702], [9.091, 3.963, 23.523], [2.316, 8.286, 14.516], [2.253, 4.759, 17.789], [3.845, 8.065, 23.096], [6.99, 2.948, 14.507], [0.343, 8.067, 23.102], [9.093, 5.404, 21.999], [4.189, 8.796, 18.13], [5.594, 1.52, 23.455], [7.343, 8.064, 23.099], [3.842, 1.559, 21.503], [5.418, 2.654, 19.158], [7.345, 9.531, 21.705], [5.595, 6.769, 23.468], [8.599, 0.506, 16.44], [0.342, 2.816, 23.093], [6.324, 2.791, 16.577], [5.594, 10.647, 21.986], [0.345, 6.814, 21.517], [9.091, 9.215, 23.527], [2.092, 10.651, 21.992], [5.591, 3.962, 23.516], [7.368, 6.764, 19.272], [1.972, 0.375, 19.771], [3.901, 3.592, 16.637], [7.645, 1.098, 14.818], [2.092, 1.524, 23.46], [9.092, 10.651, 21.993], [7.297, 1.482, 19.439], [2.096, 5.404, 21.993], [4.116, 5.753, 17.844], [9.089, 1.521, 23.466], [1.59, 4.674, 15.802], [5.678, 5.554, 19.75], [2.723, 3.156, 18.921], [5.905, 9.35, 18.612], [8.843, 5.98, 12.133], [9.231, 7.22, 17.957], [6.482, 7.679, 14.539], [4.847, 1.976, 14.493], [8.572, 3.903, 13.848], [3.982, 0.842, 17.268], [4.292, 1.686, 12.857], [0.487, 8.628, 19.172], [3.874, 8.045, 12.962], [7.814, 7.154, 15.967], [5.789, 4.707, 14.828], [3.793, 4.671, 14.576], [9.48, 5.364, 15.916], [4.733, 2.063, 16.251], [0.256, 10.408, 19.317], [1.252, 9.258, 13.143], [3.592, 9.692, 16.751], [7.274, 5.366, 17.602], [5.285, 8.713, 13.888]]}, "run_times": ["melt and quench of 2 cells with the learned potential PET-MAD, 64 runs (165 atoms): 2,062 to 5,563 s each on 4 vCPUs (AMD EPYC, Intel Xeon).", "r²SCAN relaxation, 128 runs (165 atoms): 349 to 7,947 s each on 16 vCPUs (AMD EPYC, Intel Xeon).", "HSE06 single point, 4 runs (165 atoms): 695 to 924 s each on 16 vCPUs (AMD EPYC)."]}